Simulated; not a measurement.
{"formula": "InGa2", "space_group": "P6_3/mmc", "property": "electric field gradients and quadrupole couplings", "method": {"name": "r²SCAN", "program": "dft", "known_error": "In our tests on 74 crystals, 83 quadrupole couplings of various elements lay typically 10% from the measured ones, and within 25% four times in five, though small ones can be far off."}, "notes": ["The gradients are for atoms at rest. Vzz is the tensor's principal value of largest size. A coupling is the size of eQVzz/h, for the isotope's tabulated quadrupole moment Q (Stone, IAEA, INDC(NDS)-0833, 2021). A site's number counts its element's sites in the structure's order.", "Spin–orbit coupling is left out, which can move the gradients at and beside In. In our tests it moved some heavy elements' by next to nothing, and Bi's in Bi₂Se₃ by over half."], "caution": "Some of these results are doubtful; see the notes after them.", "values": {"sites": {"In": {"Vzz_1e21_V_per_m2": -5.5, "asymmetry": 0.0, "isotope": "115In", "quadrupole_coupling_size_MHz": 103, "highest_NQR_line_MHz": 17.1}, "Ga1": {"Vzz_1e21_V_per_m2": -4.73, "asymmetry": 0.0, "Vzz_axis": "along c", "isotope": "69Ga", "quadrupole_coupling_size_MHz": 19.5, "highest_NQR_line_MHz": 9.77}, "Ga2": {"Vzz_1e21_V_per_m2": 2.56, "asymmetry": 0.3, "Vzz_axis": "at right angles to c", "isotope": "69Ga", "quadrupole_coupling_size_MHz": 10.6, "highest_NQR_line_MHz": 5.38}}}, "structure": {"cell": {"a": 5.898, "c": 8.378}, "sites": [["In", "4f", "1/3", "2/3", 0.0666], ["Ga", "2a", 0, 0, 0], ["Ga", "6h", 0.8262, 0.6524, 0.25]], "relaxed_in": "r²SCAN", "starting_structure": "a calculated one from the Alexandria database"}, "ground_state": {"method": "r²SCAN", "program": "dft", "energy_above_hull_meV_per_atom": 120, "magnetic_order": "none"}, "notes_on_the_results": {"notes": ["At Ga1, a coarser mesh of k-points changes the gradient by 6%.", "At Ga2, a coarser mesh of k-points changes the gradient by 8%.", "By Löwdin's projections, Ga1's p orbital along the axis of Vzz holds 0.69 electrons, and the two across it 0.63 each on average; Ga2's p orbital along the axis of Vzz holds 0.59 electrons, and the two across it 0.62 each on average. These counts move charge from anions to cations, so they compare only between sites with like neighbours, and to about 0.03 electron. In our tests an imbalance of under 0.2 electron followed the gradient poorly.", "At In, a coarser mesh of k-points may change the gradient by up to a quarter, or by 0.04 × 10²¹ V/m² where it is small.", "The remaining notes are on the crystal's structure and ground state.", "Another structure of this formula, one from Alexandria in space group C2/m, lies 58 meV per atom below the crystal."]}, "run_times": {"this_property": ["r²SCAN single point with electric field gradients (12 atoms, 968 k-points): 15 s on 16 vCPUs (Intel Xeon).", "r²SCAN single point with electric field gradients (12 atoms, 486 k-points): 33 s on 4 vCPUs (Intel Xeon).", "r²SCAN single point (12 atoms, 486 k-points): 48 s on 4 vCPUs (Intel Xeon).", "Together these used 9.4 vCPU-minutes."]}}